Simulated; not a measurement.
{"guest": "F", "face": "δ-Ni₂Si(100)", "about": "F on the face and between the atoms under it. That bears on whether it gathers at the face of a growing film of Ni2Si, or is buried in it. The face was cut from the crystal with a = 5.02, b = 3.71, c = 7.04 Å, with Ni outermost.", "coverage": "5 F atoms in the cell, or 9.6 on each nm². One goes under the face while the others stay on their sites.", "method": "Plane-wave PAW DFT in VASP 6.6.1, with its usual datasets at 450 eV. rev-vdW-DF2 made the structures, from the proposals of the learned potential PET-MAD. RPBE, BEEF-vdW and r²SCAN+rVV10 are single points on those, with all lengths scaled to each one's own lattice. The face is an ideal one, in a small cell with no other defect, and energies are electronic unless they say otherwise. The slab is Ni40Si20, 11.9 Å thick with its lowest 24 atoms held, in a cell of 0.52 nm² by 25.6 Å. Its k-mesh is 3×3 for structures and 4×5 shifted for energies, which are extrapolated from a Gaussian smearing of 0.2 eV, and have a dipole correction. The slab's runs have no spin, and each state was tested for a magnet from one start in rev-vdW-DF2. As the clean slab relaxed, an atom moved by 0.44 Å from the ideal cut. Against rev-vdW-DF2's, lengths are +1.2% in RPBE, +0.7% in BEEF-vdW, -0.9% in r²SCAN+rVV10. A depth is measured from the surface that a ball of radius 4 Å traces as it rolls over the film's nuclei. An atom is on the face where that is negative, shallow down to 2.15 Å, and deep from there to 4.3 Å.", "search": "PET-MAD relaxed 64 layers on the lone atom's sites, and DFT 3 of them. The layer is the lowest whose atoms all stay apart and on the face. The atom that goes under is PET-MAD's most weakly bound, among those whose removal moves no other by over 0.9 Å, if there are any. PET-MAD relaxed 379 starts of that atom, on the face and under it, and found 35 minima that leave the other atoms on their sites. DFT relaxed the lowest few of each zone, and also started in up to three shallow holes where PET-MAD has no minimum. A zone's state is the lowest that ended there. Any structure in which whole planes of the film had slid was set aside, even if lower, since these values are for the unfaulted film. PET-MAD then tried 96 bands between near minima, and 48 pushes of the atom. A top is the highest saddle that DFT converged on the lowest route that was found between two states, and was followed down on both sides. A route may begin at any site on the face whose depth is less than −0.8 Å, since moves along the face are taken to be easier. A lower state or route may exist, and a hop this near the face needn't have the bulk's barrier. Last, as a test, each buried state with a film atom over 0.6 Å off its clean site was shaken at random, by about 0.08 Å an atom, and relaxed again. One such shake can miss an unstable state.", "known_errors": ["Our check against measurements, mostly quoted ones, had only lone atoms in pure metals, with no halogen and only two on a lattice site. It added the interstitials' zero-point energies. For the deepest H's energy against the enthalpy of solution in the bulk, in 14 cases (H), rev-vdW-DF2 was off by a mean 0.11 eV (24% of their mean size), and by 21% in the changes between them, which met our mark. The first figure is 42% in RPBE, 52% in BEEF-vdW and 23% in r²SCAN+rVV10. For the face's state against the deepest, beside the enthalpy of segregation, in 15 cases (C, S, Si and H), rev-vdW-DF2 was off by a mean 0.29 eV (23% of their mean size), and by 56% in the changes between them, which missed our mark. The first figure is 25% in RPBE, 25% in BEEF-vdW and 30% in r²SCAN+rVV10. Those on a lattice site were off by 0.70 eV (50%) and 0.75 eV (79%), against measurements that we had marked beforehand as weak.", "For the barriers against measured ones, most of which are of diffusion in the bulk and were set beside the inner hop's, in 15 cases (C, H, N and O), rev-vdW-DF2 was off by a mean 0.24 eV (18% of their mean size), and by 34% in the changes between them, which missed our mark. The first figure is 17% in RPBE, 19% in BEEF-vdW and 19% in r²SCAN+rVV10.", "In random samples, the differences between a case's states and tops moved by a mean 0.01 eV (1% of their mean size) and at most 0.10 eV, in 174 cases, with two more k-points each way in rev-vdW-DF2. Lone atoms' formation energies then moved by a mean 0.01 eV (1% of their mean size) and at most 0.14 eV, in 171 cases. The Bader charges' grid wasn't tested.", "Our DFT code, a second code with its own datasets, differed on the energies between states and tops by a mean 0.02 eV (1% of their mean size) and at most 0.14 eV, in 122 cases, and in r²SCAN+rVV10 by a mean 0.02 eV (1% of their mean size) and at most 0.15 eV, in 122 cases. It didn't repeat the formation energies.", "On lattice sites, a larger slab moved those differences in rev-vdW-DF2 by a mean 0.11 eV (13% of their mean size) and at most 0.53 eV, in 18 cases, and the formation energies by a mean 0.09 eV (5% of their mean size) and at most 0.59 eV, in 20 cases.", "Between the atoms, a larger slab moved those differences in rev-vdW-DF2 by a mean 0.08 eV (4% of their mean size) and at most 0.37 eV, in 9 cases, and the formation energies by a mean 0.05 eV (4% of their mean size) and at most 0.20 eV, in 9 cases.", "With three times the starts, on the same potential, 1 of 119 states and 1 of 15 tops were new or over 0.05 eV lower."], "states": {"on the face": {"mean_formation_energy_eV": {"from": "HF less ½ H2, in the gas", "rev-vdW-DF2": -0.65, "RPBE": -0.4, "BEEF-vdW": -0.62, "r²SCAN+rVV10": -0.75, "range": "0.35 eV, 58% of their mean size", "signs": "agree"}, "in_rev-vdW-DF2": {"depth_Å": -1.55, "height_over_the_clean_face's_outermost_atoms_Å": 1.68, "nearest_neighbours_Å": {"Si": [1.7], "Ni": [2.07]}, "nearest_other_guest_Å": 2.47, "bader_charge_e": -0.79, "largest_move_of_a_film_atom_Å": 1.39, "strain_energy_of_the_film_without_its_guests_on_the_structures_mesh_eV": 2.22, "wavenumbers_cm-1": "109 278 511", "it_and_its_neighbours_Å": "F 0.00 0.00 1.68; Si 1.40 -0.13 0.72; Ni -0.88 0.86 0.01; F -2.76 -0.03 0.97; F -0.15 3.28 1.38; F 2.45 0.15 1.92; F -1.15 -3.44 1.07"}}, "shallow": {"energy_over_that_on_the_face_eV": {"rev-vdW-DF2": 2.46, "RPBE": 2.57, "BEEF-vdW": 2.47, "r²SCAN+rVV10": 2.67, "range": "0.21 eV, 8% of their mean size", "signs": "agree"}, "in_rev-vdW-DF2": {"depth_Å": 1.67, "height_over_the_clean_face's_outermost_atoms_Å": -1.97, "nearest_neighbours_Å": {"Si": [1.8]}, "nearest_other_guest_Å": 4.42, "bader_charge_e": -0.87, "largest_move_of_a_film_atom_Å": 1.36, "strain_energy_of_the_film_without_its_guests_on_the_structures_mesh_eV": 3.07, "wavenumbers_cm-1": "136 182 345", "it_and_its_neighbours_Å": "F 0.00 0.00 -1.97; Si -0.84 -0.44 -3.50; F -1.75 -3.24 1.22; F 0.93 0.48 2.31; F -0.80 3.77 1.37; F -3.66 0.39 1.22"}}, "deep": "No minimum was found that leaves the other atoms on their sites. DFT's starts there ended 4 with whole planes of the film slid sideways, 1 with one of the film's atoms moved by over 1.5 Å and 1 shallow. The lowest structure at that depth, with whole planes of the film slid sideways, lies +1.14 eV from the state on the face, in rev-vdW-DF2 on the structures' mesh."}, "barriers": {"rates": "By transition-state theory for one atom, at kT/h over the highest in free energy of the top and the two states, with no tunnelling or count of equivalent paths. Only that atom vibrates, harmonically and as in rev-vdW-DF2, with modes under 50 cm⁻¹ raised to that. At a top it has the two modes across its own motion.", "°C": [200, 300, 400], "from the face to the shallow state": {"route": "PET-MAD's route has 2 saddles, of which DFT tried the highest 2. DFT tried the tops of 3 routes.", "inward": {"barrier_eV": {"rev-vdW-DF2": 2.64, "RPBE": 2.78, "BEEF-vdW": 2.68, "r²SCAN+rVV10": 2.9, "range": "0.26 eV, 9% of their mean size"}, "rev-vdW-DF2_zero_point_change_to_the_top_eV": -0.03, "rev-vdW-DF2_prefactor_at_300_°C_per_s": "6.2e+12", "log10_rate_constant_per_s": {"rev-vdW-DF2": [-15.1, -10.2, -6.7], "RPBE": [-16.6, -11.4, -7.8], "BEEF-vdW": [-15.5, -10.5, -7.0], "r²SCAN+rVV10": [-17.8, -12.4, -8.7], "range": [2.7, 2.2, 2.0]}}, "outward": {"barrier_eV": {"rev-vdW-DF2": 0.19, "RPBE": 0.22, "BEEF-vdW": 0.21, "r²SCAN+rVV10": 0.23, "range": "0.04 eV, 19% of their mean size"}, "rev-vdW-DF2_zero_point_change_to_the_top_eV": -0.02, "rev-vdW-DF2_prefactor_at_300_°C_per_s": "4.4e+12", "log10_rate_constant_per_s": {"rev-vdW-DF2": [10.8, 11.1, 11.4], "RPBE": [10.5, 10.9, 11.2], "BEEF-vdW": [10.6, 11.0, 11.2], "r²SCAN+rVV10": [10.3, 10.7, 11.0], "range": [0.5, 0.4, 0.4]}}, "top_in_rev-vdW-DF2": {"depth_Å": 1.6, "height_over_the_clean_face's_outermost_atoms_Å": -1.7, "nearest_neighbours_Å": {"Ni": [2.23, 2.23, 2.24, 2.25, 2.27, 2.28, 2.68], "Si": [2.3, 2.58]}, "nearest_other_guest_Å": 3.92, "bader_charge_e": -0.75, "largest_move_of_a_film_atom_Å": 1.22, "strain_energy_of_the_film_without_its_guests_on_the_structures_mesh_eV": 2.46, "wavenumbers_cm-1": "203 214", "it_and_its_neighbours_Å": "F 0.00 0.00 -1.70; Ni 0.42 -2.07 -2.41; Ni -1.48 1.51 -2.41; Ni 0.44 0.24 -3.88; Ni -1.93 -1.01 -1.12; Ni 1.88 -0.86 -0.75; Ni 0.35 2.04 -0.75; Si -0.18 -0.09 0.59; Si -1.60 -0.84 -3.54; Ni 2.36 1.25 -1.91; F 2.26 3.15 1.19; F -0.10 -0.05 2.22; F 2.77 -2.73 1.65; F 3.88 0.09 1.19"}, "minima_on_its_two_sides_in_rev-vdW-DF2": {"outer": {"is": "with a further guest on another site", "depth_Å": -1.48, "eV_against_the_top_on_the_structures_mesh": -2.69}, "inner": {"is": "with a further guest on another site", "depth_Å": 1.59, "eV_against_the_top_on_the_structures_mesh": -0.15}}}}, "doubts": ["Some of these results are doubtful; see the notes after them."], "notes_on_the_results": {"doubts": ["The clean slab may be a magnet, as its test with spin gave no usable energy.", "The layer has rebuilt the face, with one of the film's atoms 1.4 Å off its clean site. The film's sites are counted from that form, and other such forms may be lower.", "The state on the face isn't the lowest that was found. A structure with a further guest on another site lies 0.06 eV lower, in rev-vdW-DF2 on the structures' mesh, and such structures weren't sought for themselves.", "The shallow state has a whole plane of the film shifted sideways by 0.4 Å, so its energy may depend on the slab's size."]}, "run_times": ["rev-vdW-DF2 single points on a crystal at several volumes in VASP (12 atoms): 1,033 s on 16 vCPUs (AMD EPYC).", "RPBE single points on a crystal at several volumes in VASP (12 atoms): 621 s on 16 vCPUs (AMD EPYC).", "BEEF-vdW single points on a crystal at several volumes in VASP (12 atoms): 1,097 s on 16 vCPUs (AMD EPYC).", "r²SCAN+rVV10 single points on a crystal at several volumes in VASP (12 atoms): 1,146 s on 16 vCPUs (AMD EPYC).", "a search with the learned potential PET-MAD, 8 runs (60 to 65 atoms): 28 to 7,058 s each on 16 vCPUs (AMD EPYC, Intel Xeon).", "rev-vdW-DF2 relaxation of a slab in VASP, with the learned potential PET-MAD choosing the steps, 25 runs (60 to 65 atoms): 412 to 5,492 s each on 16 vCPUs (AMD EPYC, Intel Xeon).", "rev-vdW-DF2 single point on a slab in VASP, with Bader's charges by critic2, 8 runs (60 to 65 atoms): 460 to 940 s each on 16 vCPUs (AMD EPYC, Intel Xeon).", "RPBE, BEEF-vdW and r²SCAN+rVV10 single points on a slab in VASP, 4 runs (60 to 65 atoms): 3,356 to 3,836 s each on 16 vCPUs (AMD EPYC, Intel Xeon).", "rev-vdW-DF2 test for spin in VASP (60 atoms): 5,848 s on 16 vCPUs (AMD EPYC).", "rev-vdW-DF2 test for spin, force constants of a guest, and single point without it in VASP, 3 runs (65 atoms): 2,325 to 2,529 s each on 16 vCPUs (AMD EPYC, Intel Xeon).", "rev-vdW-DF2 search for a saddle in VASP, with the learned potential PET-MAD choosing the steps, 4 runs (65 atoms): 1,435 to 6,268 s each on 16 vCPUs (AMD EPYC).", "rev-vdW-DF2 band between two minima in VASP, with the learned potential PET-MAD choosing the steps (65 atoms): 14,732 s on 32 vCPUs (AMD EPYC).", "rev-vdW-DF2 relaxations from a saddle's two sides in VASP, with the learned potential PET-MAD choosing the steps (65 atoms): 5,134 s on 16 vCPUs (AMD EPYC).", "rev-vdW-DF2 relaxation of a molecule, and its single points in four functionals, in VASP, 2 runs (2 atoms): 132 to 278 s each on 16 vCPUs (AMD EPYC, Intel Xeon)."]}